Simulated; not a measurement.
{"formula": "Sr2YFeO5", "space_group": "Cmc2_1", "property": "refractive index and optical absorption", "method": {"name": "r²SCAN+U by independent particles, moved to HSE06's gap, without excitons, local fields, phonons or spin–orbit coupling", "program": "dft", "known_error": "We have no test on magnets, and in our tests on 54 other crystals with direct gaps over 1.2 eV, it missed the refractive index measured below the gap by 3% on average."}, "notes": ["In a magnet one shift for all transitions is crude, and those within an ion's own shell, which colour many such crystals, are missing.", "The onsets share the error of HSE06's gap. In our tests on 44 magnetic insulators of 3d metals, HSE06 missed the measured gap, mostly an edge of absorption, by 0.7 eV on average, and was usually too wide.", "The remaining notes are on the crystal's structure and ground state.", "In our tests on oxides, the gap in r²SCAN with a U missed measured ones by 0.5 eV on average, and was about as often too wide as too narrow.", "r²SCAN+U can choose the wrong magnetic order, or give one to a crystal that really has none."], "structure": {"cell": {"a": 3.4, "b": 14.204, "c": 10.716}, "sites": [["Sr", "4a", 0, 0.1167, 0], ["Sr", "4a", 0, 0.1332, 0.4207], ["Y", "4a", 0, 0.2146, 0.7026], ["Fe", "4a", 0, 0.4947, 0.2358], ["O", "4a", 0, 0.0491, 0.6752], ["O", "4a", 0, 0.2881, 0.0621], ["O", "4a", 0, 0.3, 0.3394], ["O", "4a", 0, 0.3741, 0.6964], ["O", "4a", 0, 0.4979, 0.9098]], "relaxed_in": "r²SCAN+U (U = 2.5 eV on Fe)", "starting_structure": "a calculated one from the Alexandria database"}, "values": {"refractive_index_at_long_wavelengths": 1.93, "electronic_permittivity": 3.72, "refractive_index_at_589_nm": 1.97, "refractive_index_at_589_nm_by_polarisation": {"along a": 1.99, "along b": 1.96, "along c": 1.96}, "birefringence_at_long_wavelengths": 0.027, "birefringence_at_589_nm": 0.028, "abbe_number": 30, "onset_of_direct_absorption_at_1_per_μm_eV": 4.39, "onset_above_band_gap_eV": 0.13, "onset_of_direct_absorption_at_10_per_μm_eV": 4.7, "direct_absorption_at_589_nm_per_μm": 0, "efficiency_of_an_ideal_solar_cell_0.5_μm_thick_by_direct_absorption_percent": 0.0}, "ground_state": {"method": "r²SCAN+U", "program": "dft", "energy_above_hull_meV_per_atom": 47, "magnetic_order": "antiferromagnetic"}, "notes_on_the_results": {"notes": ["Every transition is moved up by 1.11 eV, which makes the least direct gap 4.26 eV, as in HSE06. That is also its band gap.", "The transition across r²SCAN+U's least direct gap is forbidden or nearly so: its Kane energy 2|p|²/m is under 0.01 eV. The first transition at that point whose mean Kane energy is 1 eV or more lies 1.74 eV higher.", "The polarisations' onsets lie close together: their spread, from where one reaches 1 per μm to where all do, is 0.07 eV.", "Up to 11 eV, the mean ε₂, smoothed by 0.1 eV, has a peak of 2.1 at 5.2 eV."]}, "run_times": {"this_property": ["HSE06 single point with band energies (36 atoms, 12 k-points, bands at 6 k-points, spin-polarised): 90 s on 16 vCPUs (AMD EPYC).", "r²SCAN+U single point with independent-particle optics (36 atoms, 90 k-points, 344 bands, k·p interpolation between the k-points, spin-polarised): 6.5 min on 16 vCPUs (AMD EPYC).", "r²SCAN+U single point with independent-particle optics (36 atoms, 90 k-points, 1 k-point for the optics, 137 empty bands, spin-polarised): 1.9 min on 16 vCPUs (AMD EPYC).", "Together these used 2.6 vCPU-hours."]}}